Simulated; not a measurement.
{"formula": "ZnAl2O4", "space_group": "Fd-3m", "property": "a first look at the mean thermal expansion and, from orthorhombic up, each axis's", "method": {"name": "quasi-harmonic phonons in a learned potential, starting from the crystal as relaxed in r²SCAN", "program": "the learned potential PET-MAD", "settings": {"potential": "PET-MAD"}, "run_in": "PET-MAD", "by_quantity": ["bulk modulus: PET-MAD, Reuss's bound at 300 K, on a structure that the potential relaxed and DFT didn't", "Grüneisen parameter, linear thermal expansion: PET-MAD, quasi-harmonic to first order, on a structure that the potential relaxed and DFT didn't, at 300 K", "heat capacity: PET-MAD, quasi-harmonic to first order, at constant pressure, on a structure that the potential relaxed and DFT didn't, at 300 K", "mean linear thermal expansion: PET-MAD, quasi-harmonic to first order, on a structure that the potential relaxed and DFT didn't"], "in_general": "The potential, not DFT, relaxes the crystal, whose phonons are calculated with it pulled and pushed. Grüneisen's relation gives the expansion, at the volume of 0 K. A potential's phonons can change erratically with strain. Which axis expands most is often wrong. The potential gives the forces and stresses. Our own scripts relax the crystal and take its compliance and force constants by finite differences, phonopy interpolates those, and the scripts sum over the modes.", "caveats": ["This first-order formula was chosen here over the full quasi-harmonic one because it matched measured expansions better, and this crystal may have been among those compared."]}, "values": {"mean_linear_thermal_expansion_at_300_K_by_a_learned_potential_in_10⁻⁶/K": 6.4, "mean_linear_thermal_expansion_from_300_to_1000_K_by_a_learned_potential_in_10⁻⁶/K": 8.5, "mean_Grüneisen_parameter_at_300_K_by_a_learned_potential": 1.21, "thermal_pressure_coefficient_at_300_K_by_a_learned_potential_in_MPa/K": 3.65, "Reuss_bulk_modulus_at_300_K_by_a_learned_potential_in_GPa": "187.7 (and 196.0 at 0 K without vibrations)", "heat_capacity_at_constant_pressure_at_300_K_by_a_learned_potential_in_J/(K·mol_of_atoms)": 17.4, "thermal_expansion_along_a_at_300_K_by_a_learned_potential_in_10⁻⁶/K": 6.4, "thermal_expansion_along_b_at_300_K_by_a_learned_potential_in_10⁻⁶/K": 6.4, "thermal_expansion_along_c_at_300_K_by_a_learned_potential_in_10⁻⁶/K": 6.4}, "structure": {"origin_choice": 2, "cell": {"a": 8.079}, "sites": [["Zn", "8a", 0.125, 0.125, 0.125], ["Al", "16d", 0.5, 0.5, 0.5], ["O", "32e", 0.2641, 0.2641, 0.2641]], "relaxed_in": "r²SCAN", "starting_structure": "a measured one from the Crystallography Open Database"}, "notes_on_the_results": {"notes": ["Thermal expansion, quasi-harmonic to first order, in the learned potential PET-MAD, which learned r²SCAN. The potential itself relaxed the crystal, to 9.41 Å³ per atom, and every value here is for that structure, which DFT didn't relax. The phonons are on a dense mesh, with the crystal pulled and pushed a little. It leaves out electrons, spins, defects, melting and other changes of phase, and any anharmonicity beyond the modes' shift with strain.", "At 300 K the mean linear coefficient is 6.4 × 10⁻⁶/K. The mean coefficient is 1.2 at 100 K, 4.3 at 200 K, 7.6 at 400 K, 8.2 at 500 K, 8.9 at 700 K, 9.2 at 1000 K and 9.4 at 1300 K, and averages 8.5 from 300 to 1000 K. The modes and the stiffness are kept as at 0 K, so a real crystal's coefficient usually rises further when hot.", "At 300 K the coefficient is the mean Grüneisen parameter, 1.21, times the heat capacity, 3.02 J/(K cm³), over three times the bulk modulus, 189.5 GPa by Reuss's bound, all at the volume that zero-point motion gives at 0 K. The first two multiply to the thermal pressure coefficient, by which the pressure rises at fixed volume: 3.65 MPa/K.", "The lowest third of the modes, at 233 cm⁻¹ on average and with 40% of their kinetic energy on Zn, have a Grüneisen parameter of 0.87, and add 2.0 × 10⁻⁶/K to the mean coefficient. For the middle third (447 cm⁻¹, 64% on O) those are 1.55 and 2.7, and for the highest (633 cm⁻¹, 81% on O) 1.34 and 1.7.", "Zero-point motion changes the static crystal's volume by +0.96%, and warming to 300 K by a further +0.26%. That takes the bulk modulus from the static crystal's 196.0 GPa to 187.7. The heat capacity at 300 K is 17.3 J/(K·mol of atoms) at constant volume, and 17.4 at constant pressure."]}, "run_times": {"this_calculation": ["The learned potential PET-MAD, relaxation (14 atoms): 11 s on 4 vCPUs (Intel Xeon).", "The learned potential PET-MAD, relaxation, and quasi-harmonic phonons in supercells (14-atom unit cell): 71 s on 4 vCPUs (Intel Xeon).", "Together these used 5.5 vCPU-minutes."]}}